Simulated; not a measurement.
{"formula": "Hf2Ti4Al3N3", "space_group": "C2/c", "property": "orbital make-up of the electronic states", "method": {"name": "r²SCAN, with Löwdin's projections of the states", "program": "our DFT code", "known_error": "In our tests on 61 crystals, our DFT code and VASP agreed within 0.05 eV on a centre and 1 point on a share nine times in ten, but another choice of orbitals often changes a share by 10 to 60% of itself, and typically moves a centre by 0.1 eV, or by 0.3 for an early metal's d and 0.7 for a metal's p."}, "notes": ["Our DFT code projects the states on free atoms' orbitals, made orthogonal by Löwdin's method, and our own script averages over energy, so counts and shares are approximate.", "A shell's centre is the mean energy of the middle 80% of its filled states, over all its element's atoms, and its marks are the means around their 10% and 90% points. Its count includes its share of the bonds, so a formally empty shell has one too.", "What a shell has below the lowest energy that is counted, as in the 2s bands of N, O and F, is left out, so its count can be short.", "Energies are from the Fermi level, and states are counted down to −12 eV. A shell may have gaps between its marks, so its centre is a mean and needn't be a level. Weight in a distant band can pull a mark far out, and the centre too.", "Densities of states are of both spins, and are converged to about 5%, except beside narrow peaks and in dips. Those at the Fermi level are averaged over about 0.1 eV, so beside a steep edge they take in its tail.", "The rest of the states lies in shells that aren't named, such as most elements' outer s, or in no orbital, as between the atoms. Most metals' empty p shells aren't projected on, so their neighbours' counts and shares take in part of that weight.", "These states are calculated without spin–orbit coupling, which would split Hf 5d."], "structure": {"cell": {"a": 9.169, "b": 5.292, "c": 13.933, "beta": 102.78}, "sites": [["Hf", "8f", 0.0467, 0.0819, 0.8955], ["Ti", "8f", 0.1105, 0.4135, 0.0803], ["Ti", "8f", 0.2249, 0.4185, 0.4198], ["Al", "4e", 0, 0.4858, 0.25], ["Al", "8f", 0.2156, 0.132, 0.2506], ["N", "4c", 0.25, 0.25, 0], ["N", "8f", 0.0826, 0.2476, 0.4999]], "relaxed_in": "r²SCAN", "starting_structure": "a calculated one from the Open Quantum Materials Database"}, "values": {"filled_shells": {"Hf 5d": {"electrons_per_atom": 2.8, "centre_eV": -2.82, "lower_mark_eV": -6.3, "upper_mark_eV": -0.4}, "Ti 3d": {"electrons_per_atom": 2.7, "centre_eV": -2.53, "lower_mark_eV": -6.0, "upper_mark_eV": -0.4}, "Al 3p": {"electrons_per_atom": 2.4, "centre_eV": -3.18, "lower_mark_eV": -7.0, "upper_mark_eV": -1.2}, "N 2p": {"electrons_per_atom": 4.1, "centre_eV": -5.54, "lower_mark_eV": -6.8, "upper_mark_eV": -4.4}}, "states_at_the_fermi_level_per_eV_per_atom": 0.43, "mean_states_per_eV_per_atom_in_ranges_from_the_fermi_level": {"−1.5 to 0 eV": 0.43, "−0.3 to 0 eV": 0.42, "0 to 0.3 eV": 0.41, "0 to 1.5 eV": 0.52}, "shares_at_the_fermi_level_percent": {"Ti 3d": 62, "Hf 5d": 19, "Al 3p": 8, "N 2p": 3, "the rest": 8}, "states_at_the_fermi_level_per_eV_per_atom_of_its_element": {"Hf 5d": 0.49, "Ti 3d": 0.8, "Al 3p": 0.13, "N 2p": 0.055}}, "ground_state": {"method": "r²SCAN", "program": "our DFT code", "energy_above_hull_meV_per_atom": 2, "magnetic_order": "none"}, "notes_on_the_results": {"notes": ["Within 1.5 eV of the Fermi level the density of states, per eV and atom and averaged over about 0.1 eV, is highest (0.88) at the lower end of that range. Within 1.5 eV of the Fermi level it is lowest (0.33) at −1.10 eV."]}, "run_times": {"this_property": ["Our DFT code, r²SCAN single point with density of states (24 atoms, 8×8×8 k-mesh, 15×15×15 k-mesh for the density of states): 6.0 min on 16 vCPUs (Intel Xeon)."]}}